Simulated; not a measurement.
{"formula": "C18H10F2N2O", "space_group": "P-1", "property": "band gap", "method": {"name": "HSE06, without phonons or spin–orbit coupling, but for the values that name the coupling", "program": "dft", "known_error": ""}, "notes": ["Coordinates of k are in the reciprocal axes of the conventional cell."], "structure": {"cell": {"a": 7.546, "b": 9.427, "c": 10.085, "alpha": 105.23, "beta": 103.58, "gamma": 96.65}, "sites": [["C", "2i", 0.0109, 0.2885, 0.3136], ["C", "2i", 0.0215, 0.7485, 0.1421], ["C", "2i", 0.0494, 0.754, 0.2845], ["C", "2i", 0.0614, 0.8817, 0.1105], ["C", "2i", 0.1194, 0.8912, 0.3892], ["C", "2i", 0.1564, 0.0188, 0.3475], ["C", "2i", 0.179, 0.2985, 0.4248], ["C", "2i", 0.2107, 0.6797, 0.8433], ["C", "2i", 0.2362, 0.1686, 0.4519], ["C", "2i", 0.2736, 0.4383, 0.517], ["C", "2i", 0.2818, 0.792, 0.7926], ["C", "2i", 0.3279, 0.6361, 0.948], ["C", "2i", 0.3807, 0.19, 0.5742], ["C", "2i", 0.4231, 0.4565, 0.6337], ["C", "2i", 0.4189, 0.1844, 0.0616], ["C", "2i", 0.4654, 0.8618, 0.8352], ["C", "2i", 0.477, 0.3298, 0.6625], ["C", "2i", 0.4864, 0.2935, 0.0053], ["H", "2i", 0.0203, 0.6524, 0.3132], ["H", "2i", 0.0295, 0.3557, 0.944], ["H", "2i", 0.0398, 0.8815, 0], ["H", "2i", 0.1445, 0.8991, 0.501], ["H", "2i", 0.2767, 0.5505, 0.9906], ["H", "2i", 0.2731, 0.1338, 0.0244], ["H", "2i", 0.3909, 0.3235, 0.9232], ["H", "2i", 0.406, 0.6628, 0.2485], ["H", "2i", 0.4938, 0.568, 0.7006], ["H", "2i", 0.4831, 0.0533, 0.2078], ["O", "2i", 0.1392, 0.8132, 0.6928], ["N", "2i", 0.023, 0.6303, 0.7719], ["N", "2i", 0.1256, 0.0142, 0.2096], ["F", "2i", 0.216, 0.562, 0.4949], ["F", "2i", 0.4359, 0.0703, 0.6085]], "relaxed_in": "r²SCAN+rVV10", "starting_structure": "a measured one from the Crystallography Open Database"}, "values": {"band_gap_eV": 3.78, "gap_type": "direct", "valence_top_at": "zone-boundary point k = (0, 0.5, 0)", "conduction_bottom_at": "zone-boundary point k = (0, 0.5, 0)", "least_direct_gap_eV": 3.78, "band_gap_with_spin_orbit_eV": 3.78}, "ground_state": {"method": "r²SCAN+rVV10", "program": "dft", "energy_above_hull_meV_per_atom": 324, "band_gap_eV": 3.09, "magnetic_order": "none"}, "notes_on_the_results": {"notes": ["The conduction bands are as low at the zone-boundary point k = (0.5, 0, 0), to within 0.01 eV.", "Spin–orbit coupling doesn't change the gap in r²SCAN on this structure, and so is taken not to change HSE06's.", "The remaining notes are on the crystal's structure and ground state.", "Its volume ends 7% smaller than in the measured structure from which it began. The calculation leaves out thermal and zero-point expansion."]}, "run_times": {"this_property": ["HSE06 single point with band energies (66 atoms, 12 k-points, bands at 8 k-points): 65 s on 32 vCPUs (Intel Xeon).", "r²SCAN single point, 2 runs (66 atoms): 17 s (18 k-points) and 29 s (60 k-points) on 16 vCPUs (Intel Xeon).", "r²SCAN single point with band energies, 3 runs (66 atoms, 18 k-points): from 25 s (bands at 30 k-points) to 43 s (bands at 78 k-points) on 16 vCPUs (Intel Xeon), summing to 98 s.", "r²SCAN+SOC single point with band energies (66 atoms, 18 k-points, with a search for the band edges over many further k-points): 72 s on 16 vCPUs (Intel Xeon).", "Together these used 92 vCPU-minutes.", "Of these, the runs added for a study of the band edges with spin–orbit coupling (methods run: r²SCAN, r²SCAN+SOC) used 58 vCPU-minutes.", "A calculation may also rest on runs that weren't added for it."]}}